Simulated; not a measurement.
{"formula": "ZrNi", "space_group": "Pnma", "property": "plasma frequency and Fermi velocity", "method": {"name": "r²SCAN", "program": "The DFT code and BoltzTraP2 26.3.1", "known_error": "In our tests on 28 metals, its plasma frequencies missed the measured ones by 13% in the median and were mostly too high, most of all in the magnets Fe and FeSn, at 1.7 and 2.6 times the measured."}, "notes": ["BoltzTraP2 interpolated the bands from 658 irreducible k-points. The sums over the Fermi surface are at 300 K, without spin–orbit coupling. The plasma frequency is Drude's, unscreened. All electrons are taken to have one mean free path λ, which isn't calculated. Correlations that make electrons heavier are left out."], "structure": {"cell": {"a": 6.302, "b": 4.152, "c": 5.063}, "sites": [["Zr", "4c", 0.1827, 0.25, 0.1415], ["Ni", "4c", 0.0395, 0.25, 0.6417]], "relaxed_in": "r²SCAN", "starting_structure": "a calculated one from the Alexandria database"}, "values": {"plasma_frequency_eV": 3.24, "rms_fermi_velocity_1e5_m_per_s": 3.47, "resistivity_times_mean_free_path_1e-16_ohm_m2": 17.7, "lowest_plasma_frequency_eV": 2.71, "highest_plasma_frequency_eV": 3.7, "resistivity_times_mean_free_path_along_best_axis_1e-16_ohm_m2": 14.1, "resistivity_times_mean_free_path_along_worst_axis_1e-16_ohm_m2": 23.4}, "ground_state": {"method": "r²SCAN", "program": "dft", "energy_above_hull_meV_per_atom": 11, "magnetic_order": "none"}, "notes_on_the_results": {"notes": ["The plasma frequency is 3.70 eV along c, 3.23 along a and 2.71 along b, with a root mean square of 3.24. On their own k-mesh, these sums have 0.55 states per eV and atom at the Fermi level.", "The resistivity times λ is 14.1 × 10⁻¹⁶ Ω m² along c, 17.9 along a and 23.4 along b, with a harmonic mean of 17.7.", "The remaining notes are on the crystal's structure and ground state.", "The crystal lies 11 meV per atom above another structure of this formula, a measured one (COD 2310219) in space group Cmcm."]}, "run_times": {"this_property": ["r²SCAN single point with band energies (8 atoms, 336 k-points, bands at 105 k-points): 11 s on 4 vCPUs (AMD EPYC).", "r²SCAN single point with band energies, 4 runs (8 atoms, 336 k-points): from 10 s (bands at 270 k-points) to 14 s (bands at 320 k-points) on 16 vCPUs (AMD EPYC), summing to 50 s.", "BoltzTraP2, band interpolation and Boltzmann transport, 3 runs (8 atoms, 8 bands): from 4 s (270 irreducible k-points) to 7 s (658 irreducible k-points) on 4 vCPUs (AMD EPYC), summing to 16 s.", "Together these used 15 vCPU-minutes."]}}